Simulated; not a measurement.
{"formula": "LaFe2B6", "space_group": "Immm", "property": "plasma frequency and Fermi velocity", "method": {"name": "r²SCAN", "program": "The DFT code and BoltzTraP2 26.3.1", "known_error": "In our tests on 28 metals, its plasma frequencies missed the measured ones by 13% in the median and were mostly too high, most of all in the magnets Fe and FeSn, at 1.7 and 2.6 times the measured."}, "notes": ["BoltzTraP2 interpolated the bands from 2576 irreducible k-points. The sums over the Fermi surface are at 300 K, without spin–orbit coupling. The plasma frequency is Drude's, unscreened. All electrons are taken to have one mean free path λ, which isn't calculated. Correlations that make electrons heavier are left out.", "These are the figures of the magnetic order that is given, and can change much with that order.", "The remaining notes are on the crystal's structure and ground state.", "r²SCAN puts the magnetic metals Cr, Fe and Co too low in energy beside many of their compounds, so one that has been made can seem unstable, most of all where that element is among its competing phases.", "r²SCAN can give a metal moments that are too large, or that the real one lacks, and can choose the wrong order."], "caution": "The crystal's structure or ground state is in some doubt; see the notes after the results.", "values": {"plasma_frequency_eV": 1.92, "rms_fermi_velocity_1e5_m_per_s": 2.13, "resistivity_times_mean_free_path_1e-16_ohm_m2": 32.0, "lowest_plasma_frequency_eV": 1.86, "highest_plasma_frequency_eV": 1.96, "resistivity_times_mean_free_path_along_best_axis_1e-16_ohm_m2": 31.1, "resistivity_times_mean_free_path_along_worst_axis_1e-16_ohm_m2": 32.9}, "structure": {"cell": {"a": 3.129, "b": 6.533, "c": 8.307}, "sites": [["La", "2a", 0, 0, 0], ["Fe", "4j", 0.5, 0, 0.3424], ["B", "4h", 0, 0.1384, 0.5], ["B", "8l", 0, 0.2335, 0.3037]], "relaxed_in": "r²SCAN", "starting_structure": "a calculated one from the Alexandria database"}, "ground_state": {"method": "r²SCAN", "program": "dft", "energy_above_hull_meV_per_atom": 97, "magnetic_order": "antiferromagnetic"}, "notes_on_the_results": {"notes": ["The plasma frequency is 1.96 eV along a, 1.94 along b and 1.86 along c, with a root mean square of 1.92. On their own k-mesh, these sums have 0.29 states per eV and atom at the Fermi level.", "The resistivity times λ is 31.1 × 10⁻¹⁶ Ω m² along a, 32.3 along c and 32.9 along b, with a harmonic mean of 32.0.", "The remaining notes are on the crystal's structure and ground state.", "In its magnetic order, a distortion shifts atoms by up to 0.02 Å, which is averaged out in the structure that is given."]}, "run_times": {"this_property": ["r²SCAN single point with band energies, 11 runs (18 atoms, 540 k-points, spin-polarised): from 30 s (bands at 148 k-points) to 49 s (bands at 422 k-points) on 16 vCPUs (AMD EPYC), summing to 7.7 min.", "BoltzTraP2, band interpolation and Boltzmann transport, 4 runs (18 atoms, 12 bands): from 4 s (148 irreducible k-points) to 37 s (2,576 irreducible k-points) on 4 vCPUs (AMD EPYC), summing to 53 s.", "Together these used 2.1 vCPU-hours."]}}